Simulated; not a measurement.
{"formula": "ScN", "space_group": "Fm-3m", "property": "relaxed structure and ground state", "method": {"name": "AM05", "program": "VASP 6.6.1", "in_general": "The crystal is relaxed with density functional theory in VASP, a plane-wave PAW code, using AM05, a GGA functional, with spin. DFT starts from a learned potential's guess (PET-MAD or PET-OMat) where that lies near the starting structure, and from the starting structure too where the guess goes far. A few collinear magnetic orders are tried wherever a moment survives, and the relaxation keeps the starting symmetry unless such an order lowers it. All this is at 0 K, for perfectly ordered crystals, without zero-point energy, spin–orbit coupling, a Hubbard U or long-range dispersion forces. VASP gives the energies, forces and stresses, and our own optimiser moves the atoms and the cell, with the stress corrected for the finite cutoff.", "caveats": ["H₂ and N₂ may have been run in smaller boxes in this functional, which moves their energies by about 4 and 3 meV per atom."]}, "values": {"volume_Å3_per_atom": 11.13, "density_g_per_cm3": 4.4, "formation_energy_eV_per_atom": -1.959, "band_gap_eV": 0.0, "magnetic_order": "none"}, "structure": {"cell": {"a": 4.466}, "sites": [["Sc", "4a", 0, 0, 0], ["N", "4b", 0.5, 0.5, 0.5]], "relaxed_in": "AM05", "starting_structure": "a measured one from the Crystallography Open Database", "before_relaxation": {"space_group": "Fm-3m", "cell": {"a": 4.5}, "sites": [["Sc", "4a", 0, 0, 0], ["N", "4b", 0.5, 0.5, 0.5]]}}, "measured": ["Measured at an unlisted temperature: a = 4.500 Å (Schuster and Bauer, Journal of the Less-Common Metals 109, 345, 1985; COD 1539297). The relaxed volume is 2.2% smaller."], "notes_on_the_results": {"notes": ["Relaxed ScN: space group Fm-3m, 2 atoms in the primitive cell, 11.13 Å³ per atom, 4.40 g/cm³", "Neighbours: Sc has 6 N at 2.23 Å and 12 Sc at 3.16 Å [ScN₆ octahedron]. N has 6 Sc at 2.23 Å.", "Formation energy: −1.959 eV per atom, from hcp Sc (space group P6_3/mmc) and N₂ molecules.", "Magnetism: no moments. No lower state came from starting with parallel spins.", "Band gap (AM05): none, as the valence and conduction bands overlap, by at least 0.16 eV. The density of states at the Fermi level, averaged over about 0.1 eV, is 0.03 per eV per atom."]}, "run_times": {"this_calculation": ["VASP, AM05 single point, 3 runs (2 atoms, light settings): from 12 s (6×6×6 k-mesh, spin-polarised) to 43 s (12×12×12 k-mesh) on 16 vCPUs (AMD EPYC), summing to 71 s.", "The learned potential PET-OMat, finite-difference Hessian to precondition DFT's relaxation, 2 runs (2 atoms): 8 to 10 s each on 4 vCPUs (Intel Xeon).", "VASP, AM05 relaxation, 2 runs (2 atoms, 3 steps): 70 s (13×13×13 k-mesh) and 83 s (17×17×17 k-mesh) on 16 vCPUs (AMD EPYC).", "VASP, AM05 single point with band energies (2 atoms, 2,000 k-points, bands at 693 k-points): 58 s on 16 vCPUs (AMD EPYC).", "Together these used 76 vCPU-minutes."]}}